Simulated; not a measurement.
{"formula": "MgH2", "space_group": "P4_2/mnm", "property": "the gap and the moments in a hybrid functional", "method": {"name": "a hybrid functional, starting from the crystal as relaxed in r²SCAN", "program": "dft", "settings": {"hybrid": "B3LYP"}, "run_in": "B3LYP", "as_run": ["The DFT code calculated the crystal as relaxed in r²SCAN, with no atom moved, in B3LYP, which has 20% exact exchange at every range, with parameters fitted to molecules."], "in_general": "Bands and any moments are made self-consistent in the hybrid from the ground state's magnetic order, with atoms held and without spin–orbit coupling. The less a crystal screens, the more exact exchange it needs. In our tests against 125 nonmagnetic solids' measured gaps, HSE06 was mostly nearer where PBE0 gave under 5 eV, which averaged 0.5 too wide. PBE0 was nearer above. Beyond 6.5 eV both fell short. The DFT code gives the levels and the moments, and our own scripts find the band edges among them."}, "notes": ["The DFT code calculated the crystal as relaxed in r²SCAN, with no atom moved, in B3LYP, which has 20% exact exchange at every range, with parameters fitted to molecules."], "values": {"band_gap_by_B3LYP_in_eV": 5.56}, "structure": {"cell": {"a": 4.484, "c": 2.997}, "sites": [["Mg", "2a", 0, 0, 0], ["H", "4f", 0.3047, 0.3047, 0]], "relaxed_in": "r²SCAN", "starting_structure": "a measured one from the Crystallography Open Database"}, "notes_on_the_results": {"notes": ["Band gap (B3LYP): 5.56 eV, indirect, from a point near k = (0.14, 0.14, 0.04) to a point near k = (0.4, 0.4, 0.5). The least direct gap is 6.44 eV, at a point near k = (0.36, 0.36, 0.5). r²SCAN's own gap is 4.38 eV, and its least direct gap is 5.26 eV. Here k is in the reciprocal axes of the conventional cell."]}, "run_times": {"this_calculation": ["B3LYP single point with band energies (6 atoms, 108 k-points, bands at 6 k-points): 6 s on 16 vCPUs (AMD EPYC)."]}}